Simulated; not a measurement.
{"step": "O–H → H on another O, sought towards the channel's middle, in a cell of charge +1", "site": "one of the stack's own O atoms", "place": "1.0 Å into the amorphous HfO₂ from interface 1, amorphous InGa₃Zn₂O₈ under amorphous HfO₂", "stack": "amorphous HfO₂ on amorphous InGa₃Zn₂O₈", "series": ["a proton's hop in amorphous HfO₂, towards the channel's middle, in a stack of amorphous HfO₂ on amorphous InGa₃Zn₂O₈, by its depth at interface 1, amorphous InGa₃Zn₂O₈ under amorphous HfO₂"], "model": "The clean cell has 260 atoms and is 11.0 × 11.0 Å in the plane. It repeats 14 Å of amorphous InGa₃Zn₂O₈ and 12 Å of amorphous HfO₂, with no vacuum. The periodic stack has 14 Å of amorphous InGa₃Zn₂O₈ and 12 Å of amorphous HfO₂, with two abrupt interfaces and no hydrogen. Both glasses were melted and quenched together, with walls to keep their cations from mixing, on the learned potential NEP89, and then annealed on the learned potential PET-MAD, while a restraint kept the layers from polarising along the normal. This one was chosen from 8 that r²SCAN relaxed, by their energies, gaps, built-in fields and odd coordinations. It was quenched as InGaZnO₄, and Ga then replaced half of the In, evenly in depth and on the sites with fewer neighbours. r²SCAN aged it by keeping whichever of 601 local disturbances lowered it, and relaxed its atoms and its period at a fixed area. The glass rearranged on that replacement, with atoms moving by up to 2.3 Å, so a site may have other neighbours than in the InGaZnO₄ stack. It is one model of many possible local structures.", "method": "Plane-wave PAW DFT in our DFT code, with waves that fade out about a cutoff of 510 eV and end at 561, the one k-point (¼, ¼, ¼) and 0.01 eV of Gaussian smearing. A model of springs sketched routes for this step, with its possible partners and the sides from which they meet. A learned potential followed those, and proposed 2 routes. The meta-GGA r²SCAN took a single point at each one's top, and relaxed the ends of each, with all atoms free in a fixed lattice. It ran a climbing-image nudged elastic band of five inner images on 2 of them, and the one with about the lowest top is given, with a preference for the named bonds and for low ends. The screened hybrid HSE06 then relaxed that route's ends and band again. The values in the double range-separated hybrid HISS are single points on HSE06's structures. A charge's periodic images are removed by this study's own solution of Komsa and Pasquarello's model for layered dielectrics. A band edge is the bulk's in the same functional, lined up by the potential in its layer. Every functional's start, top and end were solved with a search for lower electronic states. This is one step at one site of one model, and another mechanism can be lower. The energies have no vibrations, tunnelling or temperature.", "known_errors": "Against 10 measured activation energies of H₂'s reaction with dangling bonds and of the H's loss, with zero-point terms, HSE06 was 0.35 eV off on average (16% of their size). That missed our marks, but beat predicting no change between like cases. The others' mean misses were: HISS 0.36 eV (17%), r²SCAN 0.39 eV (18%). At the Si and Ge of a channel, its barriers counted from H₂ in the gas were on average 0.33 eV too low (21%), and its energies to free an H atom 0.48 eV too high (18%). Some of the measured barriers count from H₂ dissolved in the oxide, which could move that first error by 0.1 eV (6%) either way. Those are all in Si, SiGe, SiC or SiO₂, and no other material's, passivant's or step's energy was checked. In 162 cases drawn at random, a wider search from another seed found a top over 0.1 eV lower in r²SCAN for 11, by up to 1.05 eV (65% of its barrier). In 124 cases, VASP's r²SCAN barrier on the same structures differed by 0.01 eV on average (0.9%).", "conventions": "The reaction energy is the end's less the start's. Each is this route's own local minimum, with the reactants or the products side by side, and their lowest form can lie well under it. Atoms keep their numbers in the clean stack, but for added ones and the site's own H, which follow those, and z runs across the layers. Each near atom is given in one periodic image, so a bond may cross the cell's edge. An IAO charge is an atom's charge in our DFT code's intrinsic atomic orbitals. This thin cell's gap is wider than the bulk's, so it can hold a carrier on atoms that it would leave in a thick layer.", "bonds_in_HSE06": {"broken": ["O210–H261"], "formed": ["O63–H261"]}, "barrier_eV": {"HSE06": 0.18, "HISS": 0.24, "r²SCAN": 0.16}, "reverse_barrier_eV": {"HSE06": 0.36, "HISS": 0.44, "r²SCAN": 0.32}, "reaction_energy_eV": {"HSE06": -0.18, "HISS": -0.2, "r²SCAN": -0.16}, "agreement_of_the_functionals": {"spread_of_the_barrier": "0.08 eV, or 44% of HSE06's barrier", "all_give_the_reaction_energy_one_sign": true}, "paths": {"HSE06": {"distance_along_it_angstrom": [0.0, 0.27, 0.56, 0.84, 1.1, 1.36, 1.61], "uncorrected_energy_eV": [0.0, 0.0, 0.04, 0.17, -0.05, -0.18, -0.2], "lengths_angstrom": {"O63–H261": [1.84, 1.8, 1.62, 1.28, 1.04, 0.99, 0.98], "O210–H261": [0.99, 1.0, 1.02, 1.2, 1.52, 1.78, 1.87]}}, "r²SCAN": {"distance_along_it_angstrom": [0.0, 0.29, 0.67, 0.87, 1.14, 1.42, 1.62], "uncorrected_energy_eV": [0.0, 0.0, 0.07, 0.15, -0.06, -0.17, -0.18], "lengths_angstrom": {"O63–H261": [1.85, 1.8, 1.53, 1.29, 1.04, 0.99, 0.99], "O210–H261": [1.0, 1.0, 1.05, 1.2, 1.54, 1.79, 1.86]}}}, "hydrogen's_vibrations_in_r²SCAN": {"moving_atoms_with_all_others_held": ["H261"], "harmonic_modes_per_cm": {"start": [917, 1026, 3061], "top": ["886i", 1300, 1405], "end": [925, 1061, 3176]}, "zero_point_energy_to_add_eV": {"barrier": {"H": -0.143, "D": -0.101}, "reverse_barrier": {"H": -0.152, "D": -0.108}, "reaction_energy": {"H": 0.01, "D": 0.007}}}, "rates": {"about": "Estimates as (kT/h) exp(−barrier/kT), with any zero-point term above, and with no entropy or tunnelling. They are for atoms that already lie as at that end, so the supply of a reactant isn't in them. A barrier under 0.15 eV has none, nor has a path with no top between its ends, or an end that is held or that lies over a dip. The isotope ratio is from the harmonic partition functions of the modes above. An error of 0.1 eV is a factor of 18 at 125 °C, and of 6 at 400 °C.", "reverse at 125 °C": {"log10_per_second": {"HSE06": 10.3, "HISS": 9.3, "r²SCAN": 10.8}, "spread_in_decades": 1.5, "rate_over_that_with_D_for_every_moving_H": 3.9}, "reverse at 400 °C": {"log10_per_second": {"HSE06": 11.6, "HISS": 11.0, "r²SCAN": 11.9}, "spread_in_decades": 0.9, "rate_over_that_with_D_for_every_moving_H": 2.4}}, "electrons_in_HSE06": {"gap of amorphous InGa₃Zn₂O₈, eV": 2.86, "start": {"iao_charges": {"H261": 0.38, "O63": -0.96, "O210": -0.8}}, "top": {"iao_charges": {"H261": 0.35, "O63": -0.9, "O210": -0.82}}, "end": {"iao_charges": {"H261": 0.37, "O63": -0.84, "O210": -0.84}}}, "ends_in_HSE06": {"start": [{"atom": "H261", "bonds_angstrom": {"O210": 0.992}}, {"atom": "O63", "bonds_angstrom": {"Zn55": 2.004, "Hf147": 2.055, "In28": 2.086}, "bond_angles_degrees": [112.4, 116.9, 123.0]}, {"atom": "O210", "bonds_angstrom": {"H261": 0.992, "Hf174": 2.187, "Hf173": 2.257, "Hf161": 2.502}, "bond_angles_degrees": [98.1, 103.8, 107.1, 112.1, 116.4, 119.0]}], "end": [{"atom": "H261", "bonds_angstrom": {"O63": 0.984}}, {"atom": "O63", "bonds_angstrom": {"H261": 0.984, "In28": 2.167, "Hf147": 2.196, "Zn55": 2.217}, "bond_angles_degrees": [91.2, 105.9, 107.8, 108.6, 115.2, 124.2]}, {"atom": "O210", "bonds_angstrom": {"Hf174": 2.08, "Hf173": 2.12, "Hf161": 2.302}, "bond_angles_degrees": [101.9, 113.0, 119.2]}]}, "near_atoms_in_HSE06_angstrom": {"start": {"H261": [0.26, 0.12, 0.12], "O210": [1.04, 0.2, 0.72], "O63": [-1.25, -0.41, -0.8], "Zn55": [-0.83, -2.32, -0.38], "O89": [-1.66, 1.0, 1.75], "Hf173": [0.55, -1.16, 2.46], "O136": [-1.02, -1.99, 1.53], "Hf147": [-2.82, 0.31, 0.31], "In28": [-0.97, 0.42, -2.69], "Hf174": [1.55, 2.29, 1.13], "O257": [1.96, 2.23, -0.96], "O229": [2.01, -2.11, 1.29], "Hf161": [3.14, -0.93, -0.02], "O104": [0.57, -0.86, -3.16], "O78": [-0.69, 2.45, -2.23], "O76": [0.29, -3.18, -1.59], "O91": [-3.07, 2.06, -0.61], "O201": [1.27, 2.22, 3.1], "O137": [3.79, 0.45, 1.33], "O259": [-4.1, -0.39, -1.28], "O139": [2.01, -0.51, 3.73]}, "top, those over 0.1 Å from the start": {"H261": [0.0, 0.0, 0.0], "O63": [-1.05, -0.29, -0.66], "Hf174": [1.45, 2.2, 1.12], "O259": [-3.93, -0.4, -1.28]}, "end, those over 0.1 Å from the start": {"H261": [-0.31, -0.07, -0.3], "O210": [1.21, 0.16, 0.78], "O63": [-1.12, -0.35, -0.78], "Zn55": [-0.73, -2.48, -0.28], "Hf173": [0.61, -1.09, 2.38], "Hf174": [1.5, 2.19, 1.14], "O259": [-3.94, -0.41, -1.28]}}, "other_routes_in_r²SCAN": ["Its top lies 0.44 eV over the given one's."], "run_times": ["r²SCAN relaxation in our DFT code (260 atoms): 227 s on 16 vCPUs (AMD EPYC).", "r²SCAN single point with a search for lower states in our DFT code, 4 runs (260 to 261 atoms): 201 to 285 s each on 32 vCPUs (AMD EPYC).", "sketches of the reaction's routes from a model of springs: 8 s on 2 vCPUs (AMD EPYC).", "searches for saddles and their ends with a learned potential, and not DFT (261 atoms): 12 s on one shared H100.", "r²SCAN single point in our DFT code, 2 runs (261 atoms): 89 to 100 s each on 16 vCPUs (AMD EPYC).", "r²SCAN relaxation of a reaction's end in our DFT code, 4 runs (261 atoms): 227 to 271 s each on 16 vCPUs (AMD EPYC).", "r²SCAN elastic band in our DFT code, 2 runs (261 atoms): 650 to 941 s each on 32 vCPUs (AMD EPYC).", "HSE06 relaxation in our DFT code (260 atoms): 405 s on 32 vCPUs (AMD EPYC).", "HSE06 single point with a search for lower states in our DFT code (260 atoms): 1,134 s on 32 vCPUs (AMD EPYC).", "HSE06 relaxation of a reaction's end in our DFT code, 2 runs (261 atoms): 22 to 26 s each on one H100.", "HSE06 elastic band in our DFT code (261 atoms): 100 s on one H200.", "HSE06 single point with a search for lower states in our DFT code, 3 runs (261 atoms): 60 to 68 s each on one H200.", "HISS single point with a search for lower states in our DFT code, 3 runs (261 atoms): 82 to 89 s each on one H200.", "HISS single point with a search for lower states in our DFT code (260 atoms): 1,857 s on 32 vCPUs (Intel Xeon).", "r²SCAN displacements of hydrogen in our DFT code, 3 runs (261 atoms): 335 to 364 s each on 16 vCPUs (AMD EPYC)."]}